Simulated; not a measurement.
{"formula": "Zr4RhCd", "space_group": "P4/mmm", "property": "orbital make-up of the electronic states", "method": {"name": "r²SCAN, with Löwdin's projections of the states", "program": "our DFT code", "known_error": "In our tests on 61 crystals, our DFT code and VASP agreed within 0.05 eV on a centre and 1 point on a share nine times in ten, but another choice of orbitals often changes a share by 10 to 60% of itself, and typically moves a centre by 0.1 eV, or by 0.3 for an early metal's d and 0.7 for a metal's p."}, "notes": ["Our DFT code projects the states on free atoms' orbitals, made orthogonal by Löwdin's method, and our own script averages over energy, so counts and shares are approximate.", "A shell's centre is the mean energy of the middle 80% of its filled states, over all its element's atoms, and its marks are the means around their 10% and 90% points. Its count includes its share of the bonds, so a formally empty shell has one too.", "In our tests against measurement (in arXiv:1505.05245 and arXiv:2007.11150), r²SCAN put the d states of Zn and Cd 1.6 to 3.2 eV too high.", "Energies are from the Fermi level, and states are counted down to −12 eV, or −17 for Zr 4d and Cd 4d. A shell may have gaps between its marks, so its centre is a mean and needn't be a level. Weight in a distant band can pull a mark far out, and the centre too.", "Densities of states are of both spins, and are converged to about 5%, except beside narrow peaks and in dips. Those at the Fermi level are averaged over about 0.1 eV, so beside a steep edge they take in its tail.", "The rest of the states lies in shells that aren't named, such as most elements' outer s, or in no orbital, as between the atoms. Most metals' empty p shells aren't projected on, so their neighbours' counts and shares take in part of that weight."], "structure": {"cell": {"a": 3.317, "c": 11.425}, "sites": [["Zr", "2g", 0, 0, 0.3224], ["Zr", "2h", 0.5, 0.5, 0.142], ["Rh", "1a", 0, 0, 0], ["Cd", "1d", 0.5, 0.5, 0.5]], "relaxed_in": "r²SCAN", "starting_structure": "a calculated one from the Open Quantum Materials Database"}, "values": {"filled_shells": {"Zr 4d": {"electrons_per_atom": 3.1, "centre_eV": -1.7, "lower_mark_eV": -3.8, "upper_mark_eV": -0.5}, "Rh 4d": {"electrons_per_atom": 8.3, "centre_eV": -3.02, "lower_mark_eV": -4.0, "upper_mark_eV": -1.3}, "Cd 4d": {"electrons_per_atom": 9.9, "centre_eV": -9.05, "lower_mark_eV": -9.3, "upper_mark_eV": -8.8}}, "states_at_the_fermi_level_per_eV_per_atom": 0.69, "mean_states_per_eV_per_atom_in_ranges_from_the_fermi_level": {"−1.5 to 0 eV": 0.97, "−0.3 to 0 eV": 0.66, "0 to 0.3 eV": 0.73, "0 to 1.5 eV": 1.02}, "shares_at_the_fermi_level_percent": {"Zr 4d": 66, "Rh 4d": 11, "the rest": 23}, "states_at_the_fermi_level_per_eV_per_atom_of_its_element": {"Zr 4d": 0.68, "Rh 4d": 0.46, "Cd 4d": 0.015}}, "ground_state": {"method": "r²SCAN", "program": "our DFT code", "energy_above_hull_meV_per_atom": 0, "magnetic_order": "none"}, "notes_on_the_results": {"notes": ["Within 1.5 eV of the Fermi level the density of states, per eV and atom and averaged over about 0.1 eV, is highest (2.12) at the upper end of that range. Within 1.5 eV of the Fermi level it is lowest (0.62) at −0.40 eV."]}, "run_times": {"this_property": ["Our DFT code, r²SCAN single point with density of states (6 atoms, 363 k-points, 2,400-point k-mesh for the density of states): 38 s on 4 vCPUs (Intel Xeon)."]}}